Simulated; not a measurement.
{"formula": "Sr2ZnWO6", "space_group": "P2_1/c", "property": "a calculation that gave no result", "of": {"calculation": "the study of a defect", "settings": {"put": "Yb", "on": "Sr", "light": true}}, "method": {"name": "the study of a defect, for the crystal as relaxed in r²SCAN", "program": "VASP 6.6.1"}, "notes": ["The remaining notes are on the crystal's structure and ground state.", "In a wide-gap oxide of Ti, V, Nb, Ta, Mo or W, the gap in r²SCAN is typically 0 to 15% below the measured edge of absorption, by our tests.", "With spin–orbit coupling a gap in r²SCAN is usually too narrow, so it needn't be nearer the real one than the gap without."], "structure": {"cell": {"a": 5.627, "b": 5.607, "c": 9.713, "beta": 125.35}, "sites": [["Sr", "4e", 0.2524, 0.017, 0.7495], ["Zn", "2a", 0, 0, 0], ["W", "2d", 0.5, 0, 0.5], ["O", "4e", 0.2077, 0.0063, 0.2609], ["O", "4e", 0.2666, 0.7173, 0.0273], ["O", "4e", 0.3125, 0.2373, 0.0279]], "relaxed_in": "r²SCAN", "starting_structure": "a measured one from the Crystallography Open Database"}, "ground_state": {"method": "r²SCAN", "program": "our DFT code", "energy_above_hull_meV_per_atom": 0, "magnetic_order": "none"}, "notes_on_the_results": {"notes": ["Its levels aren't settled, since at a charge of +2, 0 and −2 a run didn't finish or didn't settle."]}, "run_times": {"this_calculation": ["Our DFT code, r²SCAN single point (20 atoms, 36 k-points): 8 s on 4 vCPUs (AMD EPYC 9R45).", "Our DFT code, HSE06 single point with band energies (20 atoms, 24 k-points, bands at 6 k-points): 1.9 min on 16 vCPUs (AMD EPYC).", "Our DFT code, r²SCAN single point with band energies (20 atoms, 80 k-points, bands at 4 k-points): 14 s on 4 vCPUs (AMD EPYC).", "Our DFT code, r²SCAN DFPT Γ-point phonons, permittivity and Born charges with their ground state (20 atoms, 36 k-points, further k-points of its own for the field's response): 29 s on 16 vCPUs (AMD EPYC).", "pydefect, finite-size charge corrections, 3 runs: 2 s each on 4 vCPUs (AMD EPYC), summing to 6 s."]}}